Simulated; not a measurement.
{"formula": "SrGe2O5", "space_group": "P-1", "property": "quasiparticle band gap", "method": {"name": "G₀W₀ from r²SCAN, without phonons or spin–orbit coupling, but for the values that name the coupling", "program": "dft", "known_error": "In our tests on 25 oxides such as SnO₂, CaO and LaAlO₃, G₀W₀ from r²SCAN missed 12 measured band gaps by 0.4 eV on average, either way, and lay 0.3 above 13 edges of absorption."}, "notes": ["For the gap with spin–orbit coupling, each band edge is moved as the coupling moves it in r²SCAN.", "Excitons absorb light below this gap: by some tens of meV in a covalent semiconductor, by up to several tenths of an eV in an oxide, and by 1 to 4 eV where molecular ions or separate groups, such as NO₂⁻ or VO₄³⁻, hold them.", "The DFT code gives the quasiparticle levels, and our own scripts extrapolate them in plane waves and k-points and interpolate them onto a denser mesh of k-points.", "Coordinates of k are in the reciprocal axes of the conventional cell."], "caution": "Some of these results are doubtful; see the notes after them.", "structure": {"cell": {"a": 5.565, "b": 5.632, "c": 6.936, "alpha": 105.64, "beta": 101.31, "gamma": 106.67}, "sites": [["Sr", "2i", 0.3459, 0.6777, 0.2216], ["Ge", "1a", 0, 0, 0], ["Ge", "1b", 0, 0, 0.5], ["Ge", "2i", 0.3018, 0.6818, 0.7314], ["O", "2i", 0.0385, 0.9141, 0.2362], ["O", "2i", 0.0797, 0.695, 0.8798], ["O", "2i", 0.2444, 0.3592, 0.5698], ["O", "2i", 0.2899, 0.8852, 0.5803], ["O", "2i", 0.3885, 0.2244, 0.0834]], "relaxed_in": "r²SCAN", "starting_structure": "a guess, made by putting other elements into another crystal's structure, and relaxing or resizing it with learned potentials"}, "values": {"band_gap_eV": 5.15, "gap_type": "indirect, but nearly direct", "valence_top_at": "near k = (0.17, 0.17, −0.17)", "conduction_bottom_at": "Γ", "least_direct_gap_eV": 5.2, "least_direct_gap_at": "Γ", "numerical_error_eV": 0.07, "quasiparticle_weight_at_valence_top": 0.78, "quasiparticle_weight_at_conduction_bottom": 0.84, "gap_between_the_same_states_in_r²SCAN_eV": 3.21, "gap_between_the_same_states_with_bare_exchange_eV": 12.9, "band_gap_with_spin_orbit_eV": 5.15, "least_direct_gap_with_spin_orbit_eV": 5.2}, "ground_state": {"method": "r²SCAN", "program": "dft", "energy_above_hull_meV_per_atom": 10, "band_gap_eV": 3.21, "magnetic_order": "none"}, "notes_on_the_results": {"notes": ["Other k-points, in another valley or along a flat band, lie so near an edge in energy that whether the gap is direct is too close to tell. Taken at face value, the valence band is 0.03 eV lower at the zone-boundary point k = (0, 0.5, 0) than at a point near k = (0.17, 0.17, −0.17).", "On 36 k-points, with the screening and the empty bands cut off at 100 eV, G₀W₀'s gap is an unconverged 4.91 eV. Extrapolating the mesh, from 18 and 36 points, changes that by −0.01 eV. Extrapolating the basis, by runs with harder PAW files and cutoffs of up to 260 eV on a coarser mesh, and by a remainder that is fitted to higher cutoffs in small cells, changes it by +0.25 eV. An edge lies between the mesh's points, where the correction is interpolated. The numerical error is about ±0.07 eV, mostly from the basis.", "Spin–orbit coupling changes r²SCAN's gap by under 0.02 eV."]}, "run_times": {"this_property": ["G₀W₀@r²SCAN quasiparticle energies with their ground state, 3 runs (16 atoms): from 11 s (18 k-points, 503 bands, 100 eV screening cutoff) to 45 s (4 k-points, 1,891 bands, 260 eV screening cutoff) on 16 vCPUs (AMD EPYC), summing to 77 s.", "G₀W₀@r²SCAN quasiparticle energies with their ground state, 3 runs (16 atoms, 4 k-points): from 12 s (503 bands, 100 eV screening cutoff) to 57 s (990 bands, 165 eV screening cutoff) on 4 vCPUs (AMD EPYC), summing to 1.8 min.", "r²SCAN single point with band energies, 2 runs (16 atoms, 48 k-points): 9 s (bands at 2 k-points) and 14 s (bands at 24 k-points) on 4 vCPUs (AMD EPYC).", "r²SCAN+SOC single point with band energies (16 atoms, 48 k-points, with a search for the band edges over many further k-points): 10 s on 16 vCPUs (AMD EPYC).", "Together these used 32 vCPU-minutes."]}}